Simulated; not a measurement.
{"formula": "SrAl3AmO7", "space_group": "Cmm2", "property": "magnetic ground state among collinear orders", "method": {"name": "r²SCAN", "program": "dft", "known_error": "On compounds of Ce, Yb and the actinides in our tests, it told rightly whether a magnet has a net moment or is an antiferromagnet in 29 of 41, and gave moments to 30 of 43 that have no magnetic order."}, "notes": ["The moments are spins alone, and a site's is that within a sphere whose radius is about 0.4 of its atom's shortest bond.", "The values with spin–orbit coupling rest on a further run, with no atom moved and the spins started along c. All the others leave it out.", "Nearly all the compounds of Am from which the hull is built are copies of like elements' compounds, so a missing competing phase is likelier than usual.", "A partly filled 5f shell has several states in r²SCAN, and a calculation can end in one that is up to 0.1 eV per atom above the lowest, with another gap and another ranking of the magnetic orders. In our tests against measurement, r²SCAN bound trivalent americium too weakly, by about 0.8 eV for each Am atom, and tetravalent by 0.4. So it can make americium divalent where it really isn't.", "The moments on americium are the spins alone, without the orbital moment. In trivalent americium, the usual kind, the orbital moment cancels the spin, so americium may really have no moment.", "r²SCAN puts the filled 5f levels of americium too high and the empty ones too low, so the real gap may be much wider than r²SCAN's, as it was by 1.5 to 2 eV in our tests of three dioxides.", "The ground state's band edges weren't searched for again with spin–orbit coupling, so its gap with that may be too wide. The ground state's two gaps alone don't show whether spin–orbit coupling has inverted the bands.", "With spin–orbit coupling a gap in r²SCAN is usually too narrow, unless the bands are inverted, so it needn't be nearer the real one than the gap without."], "caution": "Some of these results are doubtful; see the notes after them.", "values": {"magnetic_order": "antiferromagnetic", "kind_of_order_is_decided_in_this_method": true, "net_moment_μB_per_formula_unit": 0.0, "site_moments_μB": {"Am": [5.43, -5.43]}, "with_spin_orbit": {"sizes_of_spin_moments_μB": {"Am": 5.25}}, "without_it_on_the_same_k_points": {"sizes_of_spin_moments_μB": {"Am": 5.43}}, "list_of_orders": [{"order": "the ground state's order (spins opposed in all of the Am–Am pairs at 3.58 Å, all at 5.19 Å and half at 5.90 Å)", "energy_meV_per_magnetic_atom": -3.1}, {"order": "spins opposed in all of the Am–Am pairs at 3.58 Å, none at 5.19 Å and none at 5.90 Å", "energy_meV_per_magnetic_atom": -3.1}, {"order": "spins opposed in all of the Am–Am pairs at 3.58 Å, all at 5.19 Å and all at 5.90 Å", "energy_meV_per_magnetic_atom": -3.0}, {"order": "spins opposed in all of the Am–Am pairs at 3.58 Å, all at 5.19 Å and none at 5.90 Å", "energy_meV_per_magnetic_atom": -3.0}, {"order": "parallel spins", "energy_meV_per_magnetic_atom": 0}]}, "structure": {"cell": {"a": 11.062, "b": 11.134, "c": 5.19}, "sites": [["Sr", "4e", 0, 0.1615, 0], ["Al", "4c", 0.25, 0.25, 0.4942], ["Al", "4d", 0.1461, 0, 0.5298], ["Al", "4e", 0, 0.3584, 0.4528], ["Am", "4d", 0.3382, 0, 0.9782], ["O", "2a", 0, 0, 0.6494], ["O", "2b", 0, 0.5, 0.3052], ["O", "4d", 0.1548, 0, 0.1968], ["O", "4e", 0, 0.3697, 0.7879], ["O", "8f", 0.1254, 0.2903, 0.3054], ["O", "8f", 0.2164, 0.1233, 0.6871]], "relaxed_in": "r²SCAN", "starting_structure": "a guess, made by putting other elements into another crystal's structure, with its cell estimated from like compounds, by learned potentials and a fit to DFT's volumes"}, "ground_state": {"method": "r²SCAN", "program": "dft", "energy_above_hull_meV_per_atom": 13}, "notes_on_the_results": {"notes": ["By their coarse meshes of k-points, the list's energies can be several meV off.", "Spins are opposed in all of the Am–Am pairs at 3.58 Å and in all at 5.19 Å. The spins form (111) layers 1.4 to 2.9 Å apart, two up and two down.", "This is the lowest state found from 12 collinear starts. The list's distances and energies, per Am, are from rougher runs with fewer k-points, on the structure relaxed from parallel spins. With the full k-points, and relaxed only where that promised a gain, this state lies 3.0 meV per Am below parallel spins. Relaxing this order promised next to no gain, so its structure is the one to which the parallel start relaxed. The list leaves out further states, from −2.9 up."]}}